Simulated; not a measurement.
{"formula": "Mn2Ge", "space_group": "P6_3/mmc", "property": "surface energy and work function", "of": {"face": "(0 0 0 1)", "terminations": ["half a plane of Mn, with MnGe at 1.32 Å and Mn at 2.64 Å beneath it as cut", "half a plane of Mn, with MnGe at 1.35 Å and Mn at 2.70 Å beneath it as cut"]}, "method": {"name": "r²SCAN on a slab", "program": "dft", "known_error": "In our r²SCAN tests on four faces of Fe and Ni, work functions were 0.25 to 1.0 eV too low, and Fe's mean surface energy matched measurement; other magnets' are untested."}, "notes": ["The slab was started in the crystal's magnetic order, and no other was tried at the face.", "The surface stress is rough: in our test on one face of a metal, it went from 0.8 to 1.9 N/m with the mesh and the thickness.", "The moments are sizes, for each element's outermost atoms, however deep those lie. Each is within a sphere whose radius is about 0.4 of its atom's shortest bond, so a change in that bond at the face changes the value by that alone.", "The cut leaves half of one plane on each side, and a face that ends in a whole plane can have very different values.", "The cut breaks 30.9 Mn–Ge (2.67 to 2.90 Å) and 24.7 Mn–Mn (2.64 to 2.85 Å) bonds per nm², for the two new faces together.", "The slab's two sides differ, so its energy and stress are their means, and any pair of numbers is in the order of the terminations.", "The slab is bare and stoichiometric. A learned potential (PET-OMat) chose its cut and starting positions, from which r²SCAN relaxed it, with its middle held. A reconstruction may have been missed, and no other thickness was tried.", "The remaining notes are on the crystal's structure and ground state.", "A real form can lie above another if it is made at high pressure or temperature. DFT can also misrank two forms, as r²SCAN puts rutile above anatase, and hcp Co above bcc.", "A non-collinear magnetic order, of which none was calculated, may be lower.", "r²SCAN can give a metal moments that are too large, or that the real one lacks, and can choose the wrong order.", "r²SCAN's large moments on Mn made several metals' volumes over 5% too large in our tests."], "caution": "The crystal's structure or ground state is in some doubt; see the notes after the results.", "values": {"mean_surface_energy_J_per_m2": 1.22, "work_function_eV": [3.79, 3.83], "mean_tensile_surface_stress_averaged_over_directions_N_per_m": 0.8, "outer_atoms_move_out_from_slab_middle_A": [{"Mn": -0.1}, {"Mn": -0.11}], "moment_within_spheres_of_topmost_atoms_μB": [{"Mn": 4.0}, {"Mn": 4.12}], "their_moment_within_spheres_in_the_crystal_μB": [{"Mn": 3.69}, {"Mn": 3.69}]}, "structure": {"cell": {"a": 4.325, "c": 5.344}, "sites": [["Mn", "2a", 0, 0, 0], ["Mn", "2c", "1/3", "2/3", 0.25], ["Ge", "2d", "1/3", "2/3", 0.75]], "relaxed_in": "r²SCAN", "starting_structure": "a calculated one from the Materials Project", "slab": {"atoms": 48, "thickness_A": 10.7, "surface_cell": {"a": 4.29, "b": 15.09, "gamma": 90.0}}}, "ground_state": {"method": "r²SCAN", "program": "dft", "energy_above_hull_meV_per_atom": 29, "magnetic_order": "antiferromagnetic"}, "notes_on_the_results": {"notes": ["Another cut of this face gives 1.25 J/m², as the mean of its two sides.", "The remaining notes are on the crystal's structure and ground state.", "Another structure of this formula, one built by analogy with a form of Ni₂Ge, in space group Pnma, lies 15 meV per atom below the crystal.", "In its magnetic order, a distortion strains the crystal by up to 0.7% and shifts atoms by up to 0.04 Å, which is averaged out in the structure that is given."]}, "run_times": {"this_property": ["The learned potential PET-OMat, first guess at the structure, which DFT may not use (12 atoms): 9 s on 4 vCPUs (Intel Xeon).", "The learned potential PET-OMat, screening and relaxations of candidate slabs, 3 runs (at most 96 atoms): from 35 s (1 face) to 4.0 min (13 faces) on 16 vCPUs (Intel Xeon), summing to 5.8 min.", "r²SCAN relaxation in a fixed cell, 6 runs (spin-polarised, cell with vacuum): from 3.2 min (24 atoms, 45 k-points, 4 steps) to 28 min (48 atoms, 27 k-points, 7 steps) on 16 vCPUs (AMD EPYC), summing to 88 min.", "r²SCAN single point, 11 runs (spin-polarised): from 47 s (12 atoms, 1,408 k-points) to 25 min (48 atoms, 52 k-points, cell with vacuum) on 16 vCPUs, summing to 1.7 h.", "Together these used 52 vCPU-hours.", "These runs were for 6 cuts of its faces together."]}}